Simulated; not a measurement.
{"formula": "Sc5O6", "space_group": "C2/m", "property": "electric field gradients and quadrupole couplings", "method": {"name": "r²SCAN", "program": "dft", "known_error": "In our tests on 74 crystals, 83 quadrupole couplings of various elements lay typically 10% from the measured ones, and within 25% four times in five, though small ones can be far off."}, "notes": ["The gradients are for atoms at rest. Vzz is the tensor's principal value of largest size. A coupling is the size of eQVzz/h, for the isotope's tabulated quadrupole moment Q (Stone, IAEA, INDC(NDS)-0833, 2021). A site's number counts its element's sites in the structure's order."], "caution": "Some of these results are doubtful; see the notes after them.", "values": {"sites": {"Sc1": {"Vzz_1e21_V_per_m2": -2.67, "asymmetry": 0.36, "Vzz_axis": "towards a neighbouring O", "isotope": "45Sc", "quadrupole_coupling_size_MHz": 14.2, "highest_NQR_line_MHz": 3.0}, "Sc2": {"Vzz_1e21_V_per_m2": 1.71, "asymmetry": 0.02, "Vzz_axis": "towards a neighbouring O", "isotope": "45Sc", "quadrupole_coupling_size_MHz": 9.1, "highest_NQR_line_MHz": 1.95}, "Sc3": {"Vzz_1e21_V_per_m2": -0.29, "asymmetry": 0.57, "Vzz_axis": "at 49° to its shortest bond (to O)", "isotope": "45Sc", "quadrupole_coupling_size_MHz": 1.55, "highest_NQR_line_MHz": 0.321}, "O1": {"Vzz_1e21_V_per_m2": -1.25, "asymmetry": 0.2, "isotope": "17O", "quadrupole_coupling_size_MHz": 0.773, "highest_NQR_line_MHz": 0.23}, "O2": {"Vzz_1e21_V_per_m2": -1.65, "asymmetry": 0.12, "isotope": "17O", "quadrupole_coupling_size_MHz": 1.02, "highest_NQR_line_MHz": 0.305}}}, "structure": {"cell": {"a": 5.395, "b": 9.332, "c": 5.359, "beta": 109.36}, "sites": [["Sc", "2a", 0, 0, 0], ["Sc", "4g", 0, 0.3415, 0], ["Sc", "4h", 0, 0.1666, 0.5], ["O", "4i", 0.2396, 0, 0.7514], ["O", "8j", 0.239, 0.1736, 0.239]], "relaxed_in": "r²SCAN", "starting_structure": "a calculated one from the Alexandria database"}, "ground_state": {"method": "r²SCAN", "program": "dft", "energy_above_hull_meV_per_atom": 82, "magnetic_order": "none"}, "notes_on_the_results": {"notes": ["At O1 and O2, a coarser mesh of k-points may change the gradient by up to a quarter, or by 0.04 × 10²¹ V/m² where it is small."]}, "run_times": {"this_property": ["r²SCAN single point with electric field gradients, 2 runs (11 atoms): 10 s (9×9×9 k-mesh) and 16 s (1,470 k-points) on 16 vCPUs (AMD EPYC)."]}}